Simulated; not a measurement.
{"formula": "Zn8Ga2Al", "space_group": "C2/m", "property": "Bader charges", "method": {"name": "r²SCAN, with Bader's analysis of the density", "program": "our DFT code", "known_error": "In our tests on over 100 crystals, our DFT code's and VASP's mean charges of an element differed by 0.01 e in the median, and by about 0.3 e at most, in perchlorates, where our DFT code's match a calculation with all the electrons."}, "notes": ["Sites are numbered by element in the order of the structure's list, and are given only where an element's atoms differ by 0.05 e or more.", "A Bader charge is not an oxidation state: in a salt it's usually smaller, and in an alloy it also counts how the atoms share the space.", "Our own script averages the atoms' charges, and gives any maximum of the density on a bond between two like atoms of a non-metal or metalloid to those atoms.", "Electrons between the atoms, as in an electride, count as an atom's unless the density has a maximum there."], "caution": "The crystal's structure or ground state is in some doubt; see the notes after the results.", "structure": {"cell": {"a": 16.202, "b": 3.837, "c": 5.964, "beta": 113.26}, "sites": [["Zn", "4i", 0.0835, 0, 0.4678], ["Zn", "4i", 0.1706, 0, 0.9226], ["Zn", "4i", 0.3704, 0, 0.8045], ["Zn", "4i", 0.4577, 0, 0.2672], ["Ga", "4i", 0.2811, 0, 0.3539], ["Al", "2a", 0, 0, 0]], "relaxed_in": "r²SCAN", "starting_structure": "a calculated one from the Alexandria database"}, "values": {"mean_charges_e": {"Zn": -0.1, "Ga": -0.05, "Al": 0.88}, "charges_of_unlike_sites_e": {"Zn1": -0.17, "Zn2": 0.02, "Zn3": -0.1, "Zn4": -0.14}, "mean_basin_volumes_Å3": {"Zn": 15.4, "Ga": 17.8, "Al": 11.8}}, "ground_state": {"method": "r²SCAN", "program": "our DFT code", "energy_above_hull_meV_per_atom": 47, "magnetic_order": "none"}, "notes_on_the_results": {"notes": ["The remaining notes are on the crystal's structure and ground state.", "The crystal's relaxation moved far from the starting structure."]}, "run_times": {"this_property": ["Our DFT code, r²SCAN single point with Bader charges (11 atoms, 560 k-points): 15 s on 16 vCPUs (AMD EPYC)."]}}